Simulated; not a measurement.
{"formula": "ZnRh2Se4", "space_group": "Fd-3m", "property": "point defect", "of": {"defect": "Tm on Zn's site"}, "method": {"name": "HSE06 supercell at one k-point, with the atoms held where r²SCAN left them after a search in PBEsol, and corrected for its size, with the 4f electrons of Tm held in the core, as many as Tm³⁺ has", "program": "VASP 6.6.1, with our DFT code for the band gap and the permittivities, and pydefect 0.10.1 for the correction", "known_error": "This sort of defect wasn't checked systematically, but donors' levels deeper than 0.1 eV were 0.3 eV from measured ones on average, and anion vacancies' 0.5 eV; any level at which the 4f shell of Tm gains or loses an electron is missing, and so is any charge that needs one."}, "notes": ["Charges from +1 to −1 were calculated, in a supercell of 56 atoms whose images lie 10.5 Å apart. There, at one mean-value k-point, away from Γ, VASP relaxed ten defect structures with PBEsol, and then, with r²SCAN, the best at each charge that the defect held. A relaxation stops, often at its first step in the second functional, once it is predicted to gain under 4 meV more in the first or 8 meV in the second, and that gain is counted. One that runs out of steps may have up to 50 meV left. The size correction (after Kumagai and Oba) uses a static permittivity of 15.4.", "Only the nearest neighbours are listed, so longer bonds may be left out.", "A shallow level's depth isn't the hybrid's own, since the model takes its mass and permittivity from the study in r²SCAN."], "caution": "Some of these results are doubtful; see the notes after them.", "values": {"host_band_gap_eV": 1.33, "stable_charges": [1, 0], "further_charges_may_be_stable": true, "transition_levels": [{"charges": "+1/0", "above_valence_band_eV": 1.31, "below_conduction_band_eV": 0.02, "kind": "shallow donor"}]}, "structure": {"origin_choice": 2, "cell": {"a": 10.454}, "sites": [["Zn", "8a", 0.125, 0.125, 0.125], ["Rh", "16d", 0.5, 0.5, 0.5], ["Se", "32e", 0.2623, 0.2623, 0.2623]], "relaxed_in": "r²SCAN", "starting_structure": "a calculated one, made by putting other elements into a structure from the Materials Project or the Crystallography Open Database and relaxing it with the learned potential PET-OMat"}, "ground_state": {"method": "r²SCAN", "program": "our DFT code", "energy_above_hull_meV_per_atom": 5, "magnetic_order": "none"}, "notes_on_the_results": {"notes": ["VASP then ran HSE06 on two of the defect's structures and on the perfect cell, with the atoms held. Those are the states that were stable in r²SCAN or might become so, and the hybrid hasn't tested any other charge. The valence-band top is the perfect cell's highest level, moved by r²SCAN's step from its k-point to the true top, and the gap of 1.3 eV is HSE06's by our DFT code.", "As the Fermi level rises through the gap, the defect's charge goes from +1 to 0. (+1/0) is shallow: no deeper state of its electron was found, and a hydrogen-like model with a calculated band mass of 0.32 free-electron masses binds it by roughly 0.018 eV. No negative state was found to be stable in the gap.", "Counting from the valence-band top, the study from r²SCAN's energies, in the same gap, has (+1/0) shallow, about 0.018 eV from the conduction-band bottom by a hydrogen-like model.", "At a charge of +1, it has 4 Se at 2.63 Å, where Zn had 4 Se at 2.49 Å.", "In HSE06 some of the charge is in a band at a charge of 0, so that state is left out.", "The 4f electrons of Tm are held in the core, so any band edge, level or trapping that they would bring is left out. This method can miss carriers that trap themselves on low-spin Co in its oxides, so it may miss one on Rh here, and a shallow level may in truth be deep. At a charge of −1 the extra electrons spread widely from each of the search's usual starting structures that settled in PBEsol, whose conduction band lies too low. So four distorted starting structures were relaxed again at a k-point where that band lies 0.30 eV higher. None gave a settled structure with those electrons localised in the gap. A DX centre isn't ruled out.", "These further numbers aren't settled. A state at a charge of 0 isn't counted, since some of the charge is in a band. If it is counted, then by HSE06's own states, at +1 and 0, (+1/0) lies 0.10 eV inside the conduction band. The energy of so spread an electron depends on the cell. At its one k-point, the perfect crystal's lowest empty level lies 0.34 eV above the conduction-band bottom, and the electron gains up to 0.11 eV by exchange with itself.", "The remaining notes are on the crystal's structure and ground state.", "At its size, the gap in r²SCAN is typically 20 to 40% too narrow, by our tests, and can be under half the real one."]}, "run_times": {"this_property": ["Our DFT code, r²SCAN single point (14 atoms, 3×3×3 k-mesh): 6 s on 4 vCPUs (AMD EPYC).", "Our DFT code, HSE06 single point with band energies (14 atoms, 4×4×4 k-mesh, bands at 3 k-points): 89 s on 16 vCPUs (AMD EPYC).", "Our DFT code, r²SCAN single point with band energies (14 atoms, 4×4×4 k-mesh, bands at 4 k-points): 9 s on 4 vCPUs (Intel Xeon).", "Our DFT code, r²SCAN DFPT Γ-point phonons, permittivity and Born charges with their ground state (14 atoms, 5×5×5 k-mesh, further k-points of its own for the field's response): 72 s on 16 vCPUs (AMD EPYC).", "pydefect, finite-size charge corrections, 10 runs: 2 to 3 s each on 4 vCPUs (AMD EPYC), summing to 22 s.", "Its runs, timed or not, include those on the perfect crystal, and the semilocal search for the defect's structures."]}}